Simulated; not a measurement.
{"formula": "CaYRhGa", "space_group": "Amm2", "property": "Bader charges", "method": {"name": "r²SCAN, with Bader's analysis of the density", "program": "our DFT code", "known_error": "In our tests on over 100 crystals, our DFT code's and VASP's mean charges of an element differed by 0.01 e in the median, and by about 0.3 e at most, in perchlorates, where our DFT code's match a calculation with all the electrons."}, "notes": ["A Bader charge is not an oxidation state: in a salt it's usually smaller, and in an alloy it also counts how the atoms share the space.", "Our own script averages the atoms' charges, and gives any maximum of the density on a bond between two like atoms of a non-metal or metalloid to those atoms.", "Electrons between the atoms, as in an electride, count as an atom's unless the density has a maximum there."], "structure": {"cell": {"a": 4.03, "b": 4.103, "c": 11.253}, "sites": [["Ca", "2a", 0, 0, 0], ["Y", "2b", 0.5, 0, 0.2878], ["Rh", "2a", 0, 0, 0.7243], ["Ga", "2b", 0.5, 0, 0.5878]], "relaxed_in": "r²SCAN", "starting_structure": "a calculated one from the Alexandria database"}, "values": {"mean_charges_e": {"Ca": 1.32, "Y": 1.55, "Rh": -1.88, "Ga": -0.99}, "mean_basin_volumes_Å3": {"Ca": 14.7, "Y": 18.2, "Rh": 32.0, "Ga": 28.1}}, "ground_state": {"method": "r²SCAN", "program": "our DFT code", "energy_above_hull_meV_per_atom": 81, "magnetic_order": "none"}, "run_times": {"this_property": ["Our DFT code, r²SCAN single point with Bader charges (4 atoms, 2,304 k-points): 43 s on 4 vCPUs (AMD EPYC)."]}}